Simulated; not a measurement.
{"formula": "AuGeP", "space_group": "C2", "property": "electronic permittivity and Born charges", "method": {"name": "HSE06 perturbation theory, with the ions held, on the structure from r²SCAN", "program": "dft", "known_error": "In our tests of HSE06 on 19 crystals without moments, the electronic permittivity was typically 2% from the measured one, and at worst 35% too low."}, "notes": ["Those differ slightly, which adds to the error of any difference between the runs, and can by itself fail a check.", "The structure's stability wasn't tested in HSE06.", "The values leave out spin–orbit coupling."], "caution": "Some of these results are doubtful; see the notes after them.", "values": {"electronic_permittivity": null, "refractive_index": null, "principal_refractive_indices": null, "birefringence": null, "reflectance_below_the_gap": null, "electronic_polarisability_Å3_per_formula_unit": null, "electronic_permittivity_tensor": null, "born_charges_e": null}, "structure": {"cell": {"a": 7.347, "b": 6.091, "c": 6.162, "beta": 119.51}, "sites": [["Au", "4c", 0.2456, 0, 0.2577], ["Ge", "4c", 0.1901, 0.381, 0.0845], ["P", "4c", 0.1723, 0.1295, 0.579]], "relaxed_in": "r²SCAN", "starting_structure": "a guess, made by putting other elements into another crystal's structure, and relaxing or resizing it with learned potentials"}, "ground_state": {"method": "r²SCAN", "program": "dft", "energy_above_hull_meV_per_atom": 35, "magnetic_order": "none"}, "notes_on_the_results": {"notes": ["The numbers that follow are only as calculated, and are too unsure to count as results. The response to a field didn't converge with the k-points of our usual mesh, and no finer one was run.", "Electronic permittivity ε∞, with the ions held: 18.60 along b, and from 11.19 to 18.57 in the plane of a and c, with a mean of 16.12. Well below the gap and above the vibrations, the mean gives a refractive index of 4.015, and the birefringence is 0.968.", "Born charges in e, as means over directions: Au −1.16 (principal values −1.77, −1.18 and −0.55), Ge +1.57 (principal values +0.81, +1.44 and +2.46), P −0.41 (principal values −1.62, +0.04 and +0.34).", "Where the gap without exact exchange is narrow or closed, as it is here, HSE06's electronic permittivity can be far off.", "The remaining notes are on the crystal's structure and ground state.", "The crystal lies 35 meV per atom above another structure of this formula, one from our own calculations in space group Cc.", "In r²SCAN, a gap as narrow as this crystal's is often half the real one, or less."]}, "run_times": {"this_property": ["HSE06 single point (6 atoms, 60 k-points): 13 s on 16 vCPUs (AMD EPYC).", "HSE06 DFPT permittivity and Born charges with their ground state (6 atoms, 60 k-points): 7.5 min on 16 vCPUs (AMD EPYC).", "r²SCAN DFPT permittivity and Born charges with their ground state (6 atoms, 60 k-points): 91 s on 4 vCPUs (AMD EPYC).", "r²SCAN DFPT permittivity and Born charges with their ground state (6 atoms, 175 k-points, 972-point k-mesh for the density and further k-points of its own for the field's response): 2.8 min on 16 vCPUs (AMD EPYC).", "Together these used 2.9 vCPU-hours."]}}